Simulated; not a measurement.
{"formula": "Sm(SeO3)Cl", "space_group": "Pnma", "property": "doping limits", "method": {"name": "r²SCAN supercells of the charged native defects, at one k-point, corrected for their size, and set against HSE06's band edges", "program": "VASP 6.6.1, with our DFT code for the band edges and the permittivity, and pydefect 0.10.1 for the correction", "known_error": "Where two crystals' limits differed by 0.75 eV or more, the one with the lower value had reached the higher measured carrier density in 26 of 26 p-type pairs, mostly against three oxides, and 36 of 47 n-type ones, and in wide gaps the limits can be too hopeful by 0.7 eV or more."}, "notes": ["The limits are from vacancies of Sm, Se, Cl and O; the vacancy of a whole SeO₃ ion; interstitial Sm, Se, Cl and O; the antisites O on Sm, O on Se, Cl on O, Cl on Sm, Cl on Se, Sm on O, Sm on Cl, Se on O, Se on Cl, Se on Sm, O on Cl and Sm on Se. Net charges are in brackets, with any spin. With its electrons paired, each is taken at its usual charges, or, if it has none, at growing charges of both signs, up to one that is too great for it, and beyond 4 only as far as its ions' full charges lead. Unpaired electrons are tried where one of those states has a level for them. A listed state needn't be the defect's stable one anywhere in the gap, and at a high charge may include carriers that the host traps beside it. No molecular ion was calculated as an interstitial. The supercell has 48 atoms, and its images lie 10.2 Å apart. There, at one mean-value k-point, away from Γ, VASP relaxed 161 defect structures with PBEsol, and then, with r²SCAN, each defect's best at each charge that it held. A relaxation stops, often at its first step in the second functional, once it is predicted to gain under 4 meV more in the first or 8 meV in the second, and that gain is counted. One that runs out of steps may have up to 50 meV left. The size correction (after Kumagai and Oba) uses a static permittivity of 7.7 to 9.0 by axis.", "A limit is the Fermi level at which the first of these native defects costs nothing, and says nothing of whether a dopant dissolves or is shallow. The growth may be as rich in Cl as the element is at 0 K, and isn't limited by the hot gas.", "The remaining notes are on the crystal's structure and ground state.", "Sm is calculated as trivalent, with its 4f electrons held in the core, so their moment and levels are left out. Its PAW file is pslibrary's, regenerated with an added f projector that was set by agreement with VASP.", "Sm's empty 4f level may really lie below the conduction band, and narrow the gap.", "The gap in r²SCAN is usually too narrow, unless a real 4f level lies inside it."], "values": {"host_band_gap_eV": 6.04, "p_type_limit_above_valence_band_eV": null, "n_type_limit_below_conduction_band_eV": null, "growth_for_these_limits": "the best for each doping"}, "structure": {"cell": {"a": 7.38, "b": 7.104, "c": 8.974}, "sites": [["Sm", "4c", 0.1087, 0.25, 0.0382], ["Se", "4c", 0.213, 0.25, 0.6308], ["Cl", "4c", 0.4438, 0.25, 0.1823], ["O", "4c", 0.2519, 0.25, 0.8145], ["O", "8d", 0.143, 0.5754, 0.0688]], "relaxed_in": "r²SCAN", "starting_structure": "a calculated one from the Materials Project"}, "ground_state": {"method": "r²SCAN", "program": "our DFT code", "energy_above_hull_meV_per_atom": 0, "magnetic_order_without_4f_moments": "none"}, "notes_on_the_results": {"notes": ["Aligned by the mean electrostatic potential, HSE06's valence-band top lies 0.59 eV below r²SCAN's, and its conduction-band bottom 0.44 eV above r²SCAN's, whose gap is 5.01 eV with the supercell's settings. The 4f electrons of Sm are held in the core, so any band edge, level or trapping that they would bring is left out. HSE06 can make a gap this wide too narrow, and both limits too hopeful. In our tests the limits were up to 0.7 eV too hopeful in main-group oxides and nitrides, and the gaps fell shortest in salts, while those of titanates and a tantalate were about right. The chemical potentials are bounded by the crystal's competing phases, calculated in our DFT code with r²SCAN at 0 K, and by O₂ at 1000 K and 1 bar, with free energies from CODATA and the NIST-JANAF tables. Any lower form of its own formula is ignored.", "p-type limit: not settled, since the whole cell rearranged around interstitial Se (6+), Sm on Cl (4+) and Se on Cl (5+), which might pin first. The structures that did settle put it at 0.93 eV or more, counted from the valence-band top into the gap. With the Fermi level at that value, the Cl vacancy (+) and Cl on O (+) cost nothing. This is with chemical potentials, counted from the elements at 0 K, of −8.16 eV for Sm, −0.76 eV for Se, −0.98 eV for Cl and −1.10 eV for O, in equilibrium with O₂ gas at 1000 K and 1 bar and solid Sm₃O₂(SeO₃)₂Cl from OQMD.", "In that growth, with the Fermi level at the valence-band top, the formation energies, in the order in which the donors would pin it, are −0.93 eV for the Cl vacancy (+), −0.93 eV for Cl on O (+), −1.82 eV for the O vacancy (2+), −2.70 eV for interstitial Sm (3+), −2.70 eV for Se on Cl (4+, spin 1/2), −2.28 eV for interstitial Se (4+), −1.61 eV for interstitial Se (3+, spin 1/2), −1.00 eV for the SeO₃ vacancy (2+), −1.34 eV for Se on Cl (3+), −0.40 eV for the O vacancy (+, spin 1/2), −1.55 eV for Sm on O (4+, spin 1/2), −1.50 eV for Se on O (4+), −0.50 eV for interstitial Sm (2+, spin 1/2), −0.56 eV for Se on O (3+, spin 1/2), −0.35 eV for Se on O (2+), −0.37 eV for Sm on O (3+), −0.31 eV for the SeO₃ vacancy (3+, spin 1/2), −0.01 eV for Se on Cl (2+, spin 1/2), 0.54 eV for Sm on O (2+, spin 1/2), 1.29 eV for Se on Sm (3+, spin 1), 0.88 eV for interstitial Cl (2+, spin 1/2), 0.47 eV for interstitial Cl (+), 3.46 eV for Cl on Sm (4+, spin 1), 3.79 eV for Cl on Sm (3+, spin 1/2), 1.32 eV for Se on Cl (+), 1.32 eV for Se on O (+, spin 1/2), 5.38 eV for O on Sm (4+, spin 3/2), 1.42 eV for Se on Sm (+), 5.36 eV for O on Sm (3+, spin 1), 4.15 eV for Cl on Sm (2+), 2.16 eV for Cl on Se (+), 5.70 eV for O on Sm (2+, spin 1/2) and 5.28 eV for Cl on Sm (+, spin 1/2). Where a defect costs more at a greater charge, by these energies it never takes that charge with the Fermi level in the gap. For O on Sm (+), a lower form of O on Sm (3+, spin 1), Sm on O (+), Sm on O (5+), Sm on Cl (2+), Se on O (6+), Se on O (5+) and a lower form of Se on Sm (3+, spin 1) there is only a rough estimate from PBEsol, by which each would pin the Fermi level later. Around the Cl vacancy (+), its 2 nearest Sm (at first 2.79 Å away) move about 0.15 Å outwards, and its 2 nearest O (at first 3.36 Å away) move about 0.1 Å inwards.", "n-type limit: not settled, since the whole cell rearranged around one form of Cl on Sm (4−), which might pin first. The structures that did settle put it at 2.07 eV or more, counted from the conduction-band bottom into the gap. With the Fermi level at that value, interstitial Cl (−) costs nothing. This is with chemical potentials, counted from the elements at 0 K, of −7.66 eV for Sm, 0.00 eV for Se, −1.19 eV for Cl and −1.45 eV for O, in equilibrium with elemental Se, solid Sm₃O₂(SeO₃)₂Cl from OQMD and solid Sm₂O(SeO₃)₂ from OQMD. The limit depends on how stable solid Sm₃O₂(SeO₃)₂Cl and solid Sm₂O(SeO₃)₂ really are, for which only a predicted structure was used.", "In that growth, with the Fermi level at the conduction-band bottom, the formation energies, in the order in which the acceptors would pin it, are −2.07 eV for interstitial Cl (−), −3.72 eV for interstitial O (2−), −5.50 eV for the Sm vacancy (3−), −1.73 eV for O on Cl (−), −6.43 eV for Cl on Sm (4−), −4.54 eV for interstitial O (3−, spin 1/2), −4.31 eV for Se on Cl (3−), −1.38 eV for Se on Cl (−), −4.85 eV for Se on Cl (4−, spin 1/2), −3.48 eV for Cl on Sm (3−, spin 1/2), −4.41 eV for Cl on Se (4−, spin 1/2), −4.10 eV for Se on O (4−), −2.81 eV for Cl on Se (3−), −2.72 eV for O on Sm (3−), −2.65 eV for Se on O (3−, spin 1/2), −2.55 eV for the Se vacancy (3−, spin 1/2), −1.64 eV for the Sm vacancy (2−, spin 1/2), −0.81 eV for Sm on Se (−), −1.60 eV for Se on O (2−), −0.68 eV for interstitial O (−, spin 1/2), −2.72 eV for O on Se (4−), −1.25 eV for Cl on Sm (2−), −1.49 eV for O on Se (3−, spin 1/2), −0.10 eV for O on Sm (2−, spin 1/2), 0.59 eV for Cl on Se (2−, spin 1/2), 0.90 eV for O on Se (2−), 0.55 eV for Se on O (−, spin 1/2), 0.73 eV for the Cl vacancy (−), 2.41 eV for Cl on Se (−), 2.86 eV for Cl on Sm (−, spin 1/2), 3.54 eV for O on Se (−, spin 1/2) and 4.28 eV for O on Sm (−). For the Se vacancy (4−), the Se vacancy (5−), O on Sm (5−), a lower form of O on Se (4−), O on Se (6−), Cl on Se (5−), Sm on O (−), Sm on O (3−), Sm on Cl (2−), Sm on Cl (4−) and a lower form of Se on O (4−) there is only a rough estimate from PBEsol, by which each would pin the Fermi level later. Interstitial Cl (−) has 5 O at 2.85 to 3.22 Å, 3 Sm at 2.89 to 3.12 Å, 2 Se at 2.96 to 3.45 Å and 2 Cl at 3.12 to 3.20 Å, and 2 Cl atoms have moved 0.8 to 0.9 Å away from it.", "O on Se (2+), O on Se (+), Cl on Se (3+), Cl on Se (2+) and Se on Sm (2+) are left out, since each doesn't hold that charge here, and takes electrons from the valence band or from distant atoms. Interstitial Cl (2−) and Se on Cl (2−) are left out, since each doesn't hold that charge here, and gives electrons to the conduction band or to distant atoms. Whether a defect holds a charge was tested only in PBEsol or r²SCAN, so a state that is left out might be held with the Fermi level between r²SCAN's band edge and HSE06's. A hole or an electron in a wide orbital that is made of a band's own states is taken to move with that band's edge from r²SCAN to HSE06. The formation energies above include that change, which is 0.59 eV for the SeO₃ vacancy (3+, spin 1/2), 0.59 eV for interstitial Cl (2+, spin 1/2) and 0.59 eV for Se on Sm (3+, spin 1)."]}, "run_times": {"this_property": ["Our DFT code, r²SCAN single point (24 atoms, 24 k-points): 25 s on 4 vCPUs (Intel Xeon).", "Our DFT code, HSE06 single point with band energies (24 atoms, 3×3×3 k-mesh, bands at 3 k-points): 4.9 min on 16 vCPUs (Intel Xeon).", "Our DFT code, r²SCAN single point with band energies (24 atoms, 54 k-points, bands at 4 k-points): 47 s on 4 vCPUs (Intel Xeon).", "Our DFT code, r²SCAN DFPT Γ-point phonons, permittivity and Born charges with their ground state (24 atoms, 24 k-points, 32-point k-mesh for the field's response in a reduced basis): 9.6 min on 16 vCPUs (AMD EPYC).", "pydefect, finite-size charge corrections, 231 runs: 2 to 4 s each on 4 vCPUs, summing to 9.9 min.", "Our DFT code, r²SCAN DFPT permittivity and Born charges with their ground state (24 atoms, 24 k-points, 32-point k-mesh for the field's response in a reduced basis): 3.5 min on 16 vCPUs (AMD EPYC).", "Our DFT code, RPA@r²SCAN dielectric matrix at one q-point with its ground state (24 atoms, 2 k-points, 1,963 empty bands, 150 eV screening cutoff): 1.8 min on 16 vCPUs (Intel Xeon).", "Our DFT code, DD-RSH-CAM single point (24 atoms, 3×3×3 k-mesh): 5.8 min on 16 vCPUs (Intel Xeon).", "Our DFT code, DD-RSH-CAM's screened stand-in single point with band energies (24 atoms, 3×3×3 k-mesh, bands at 3 k-points): 6.0 min on 16 vCPUs (Intel Xeon).", "Its runs, timed or not, include those on the perfect crystal, and any on an element, but not those behind its hull of competing phases."]}}